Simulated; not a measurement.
{"formula": "PdSnS4", "space_group": "C2/m", "property": "spin–orbit splittings at the band edges", "method": {"name": "r²SCAN with spin–orbit coupling", "program": "dft", "known_error": "In our tests on 11 semiconductors with no atom heavier than tellurium, r²SCAN's split-off energies were typically 5% under the measured ones (in Carrier and Wei, arXiv:cond-mat/0403409), while its gaps are usually too narrow, and its spin splittings have had only one test against measurement (Sakano et al., arXiv:1205.3005)."}, "notes": ["The bands, and so the gap, were made self-consistent with spin–orbit coupling, with no atom moved.", "The crystal has an inversion, which with time reversal keeps every level twofold, so no band's spins are split.", "Coordinates of k are in the reciprocal axes of the conventional cell."], "caution": "The crystal's structure or ground state is in some doubt; see the notes after the results.", "values": {"r²SCAN_gap_without_the_coupling_eV": 0.69, "r²SCAN_gap_with_the_coupling_eV": 0.69, "valence_top_at": "Γ", "conduction_bottom_at": "near k = (0.74, 0.25, 0.21)", "valence_spin_splitting_meV": 0, "valence_spin_splitting_coefficient_α_eV_Å": 0, "conduction_spin_splitting_meV": 0, "conduction_spin_splitting_coefficient_α_eV_Å": 0}, "structure": {"cell": {"a": 11.286, "b": 3.605, "c": 6.189, "beta": 100.65}, "sites": [["Pd", "2a", 0, 0, 0], ["Sn", "2d", 0, 0.5, 0.5], ["S", "4i", 0.1268, 0, 0.3572], ["S", "4i", 0.3819, 0, 0.1071]], "relaxed_in": "r²SCAN+rVV10", "starting_structure": "a calculated one from the Alexandria database"}, "ground_state": {"method": "r²SCAN+rVV10", "program": "dft", "energy_above_hull_meV_per_atom": 37, "magnetic_order": "none"}, "notes_on_the_results": {"notes": ["Without the coupling, neither edge is a threefold level that lies clear of the other bands, so no split-off energy is given.", "The remaining notes are on the crystal's structure and ground state.", "At its size, the gap in r²SCAN+rVV10 is typically 20 to 40% too narrow, by our tests, and can be under half the real one."]}, "run_times": {"this_property": ["r²SCAN single point, 2 runs (6 atoms): 6 s (80 k-points) and 11 s (300 k-points) on 4 vCPUs (AMD EPYC).", "r²SCAN single point with band energies (6 atoms, 200 k-points, bands at 283 k-points): 8 s on 16 vCPUs (AMD EPYC).", "r²SCAN single point with band energies (6 atoms, 200 k-points, bands at 46 k-points): 12 s on 4 vCPUs (AMD EPYC).", "r²SCAN+SOC single point with band energies (6 atoms, 128 k-points, with a search for the band edges over many further k-points): 10 s on 16 vCPUs (AMD EPYC).", "Together these used 6.7 vCPU-minutes."]}}